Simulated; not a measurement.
{"formula": "SiS", "space_group": "Cmc2_1", "property": "phonon spectrum", "method": {"name": "harmonic phonons by finite displacements in r²SCAN+rVV10", "program": "The DFT code for the forces and phonopy 4.13 for the interpolation, with our own scripts for the force constants and sums", "known_error": "In our tests of r²SCAN on insulators without moments, the highest optical frequency at Γ, without any longitudinal shift, was typically 1.3% from the measured one (91 crystals) and the entropy at 298 K 1.2% (62), with nine in ten within about 6 and 4%, but one soft polar mode was 30% too low."}, "notes": ["The force constants are from frozen waves at 6 distinct wavevectors, on a superlattice that is at least 6 Å across.", "The LO–TO splitting is from Born charges and ε∞ found by perturbation theory with r²SCAN.", "The sums over the modes are given whether or not the crystal survives to each temperature, and leave out anharmonicity and thermal expansion.", "An instability between the calculated wavevectors could be missed, as could a weak one to a uniform strain.", "The Debye temperature is that of a Debye spectrum with the same mean frequency, and can lie far from the usual one, which rests on the sound waves.", "The dispersion's lines are in the reciprocal axes of the conventional cell, and run from Γ up to the wave that doubles the primitive cell. A point with * is interpolated, which is least sure for the lowest branches, and can make a real mode imaginary. At ζ = 0 the longitudinal modes have their shift for that direction. On a superlattice under 10 Å across, a low mode with * can be off by half or more, as one was in our test of HfVGe. Here the interpolation may well make the lowest modes too soft.", "A negative frequency is an imaginary one.", "Wavevectors q are in the reciprocal axes of the conventional cell. After ≡ comes the shortest equivalent one."], "caution": "Some of these results are doubtful; see the notes after them.", "structure": {"cell": {"a": 3.315, "b": 13.579, "c": 3.934}, "sites": [["Si", "4a", 0, 0.0483, 0], ["S", "4a", 0, 0.3506, 0.4758]], "relaxed_in": "r²SCAN+rVV10", "starting_structure": "a calculated one from the Alexandria database"}, "values": {"has_imaginary_modes": false, "highest_frequency_cm-1": 597, "optical_frequencies_at_gamma_cm-1": [52, 119, 182, 253, 464, 470, 521, 539, 596], "frequencies_at_zone_boundary_cm-1": {"q = (1/2, 1/2, 0)": [21, 86, 112, 133, 167, 277, 317, 458, 513, 516, 529, 563], "q = (1, 0, 0) ≡ (0, 1, 0)": [32, 45, 56, 58, 110, 179, 246, 461, 473, 524, 542, 597], "q = (1, 0, 1/2) ≡ (0, 1, 1/2)": [81, 81, 117, 117, 188, 188, 394, 394, 465, 465, 553, 553], "q = (0, 0, 1/2)": [95, 95, 119, 119, 179, 179, 387, 387, 464, 464, 553, 553], "q = (1/2, 1/2, 1/2)": [106, 106, 200, 200, 221, 221, 379, 379, 502, 502, 516, 516]}, "dispersion_cm-1": {"(ζ, 0, 0)": {"ζ = 0": [0, 0, 0, 52, 119, 182, 253, 464, 521, 538, 539, 596], "ζ = 1/4*": [63, 84, 85, 91, 143, 254, 265, 485, 496, 532, 533, 577], "ζ = 1/2*": [21, 86, 112, 134, 166, 277, 317, 459, 513, 516, 529, 563], "ζ = 3/4*": [65, 77, 89, 93, 136, 263, 266, 483, 504, 513, 530, 577], "ζ = 1": [32, 45, 56, 58, 110, 179, 246, 461, 473, 524, 542, 597]}, "(0, ζ, 0)": {"ζ = 0": [0, 0, 0, 52, 119, 182, 253, 464, 470, 526, 544, 596], "ζ = 1/4*": [12, 17, 20, 53, 118, 182, 252, 463, 471, 525, 544, 596], "ζ = 1/2*": [22, 32, 38, 55, 115, 181, 250, 462, 472, 525, 543, 597], "ζ = 3/4*": [29, 42, 51, 57, 112, 180, 247, 461, 472, 524, 542, 597], "ζ = 1": [32, 45, 56, 58, 110, 179, 246, 461, 473, 524, 542, 597]}, "(0, 0, ζ)": {"ζ = 0": [0, 0, 0, 64, 119, 182, 254, 464, 470, 521, 539, 596], "ζ = 1/8*": [-16, 30, 49, 120, 128, 178, 251, 463, 470, 506, 545, 591], "ζ = 1/4*": [25, 60, 82, 147, 165, 191, 260, 463, 468, 477, 550, 577], "ζ = 3/8*": [66, 90, 101, 144, 164, 194, 321, 439, 463, 466, 550, 563], "ζ = 1/2": [95, 95, 119, 119, 179, 179, 387, 387, 464, 464, 553, 553]}}, "density_of_states": {"bin_width_cm-1": 40, "percent_of_modes": [2, 6, 15, 11, 8, 5, 7, 3, 2, 2, 2, 8, 14, 12, 4]}, "mean_frequency_cm-1": 305, "mean_frequency_by_element_cm-1": {"Si": 364, "S": 246}, "debye_temperature_of_the_mean_frequency_K": 585, "widest_gap_cm-1": 0, "zero_point_energy_meV_per_atom": 56.7, "vibrational_free_energy_meV_per_atom": {"50 K": 56, "100 K": 54, "200 K": 41, "298 K": 20, "600 K": -82, "1000 K": -274}, "vibrational_entropy_J_per_K_mol_atoms": {"50 K": 2.6, "100 K": 7.6, "200 K": 16.8, "298 K": 24.1, "600 K": 39.6, "1000 K": 51.9}, "isochoric_heat_capacity_J_per_K_mol_atoms": {"50 K": 4.8, "100 K": 9.9, "200 K": 16.6, "298 K": 20.2, "600 K": 23.5, "1000 K": 24.4}, "isochoric_specific_heat_at_298_K_J_per_g_K": 0.671, "mean_on_site_force_constant_N_per_m": {"Si": 271, "S": 167}, "rms_displacement_along_one_axis_at_298_K_Å": null, "rms_displacement_along_one_axis_at_0_K_Å": null, "rms_displacement_by_axis_at_298_K_Å": null}, "ground_state": {"method": "r²SCAN+rVV10", "program": "dft", "energy_above_hull_meV_per_atom": 76, "magnetic_order": "none"}, "notes_on_the_results": {"notes": ["No mode is imaginary at the wavevectors that were calculated. Between them the interpolation dips to 15i cm⁻¹ in a few modes, which is probably its own error. Calculated directly at q = (0, 0, 1/6), where it gave 15i, the lowest mode is 32 cm⁻¹.", "The optical frequencies at Γ are without the shift of the longitudinal modes, which takes none above the highest.", "The zone's boundary is listed only where a wave doubles the cell. The softest mode there has 100% of its kinetic energy on S, and moves the atoms mostly along c. S moves furthest.", "The spectrum has no gap wider than 6 cm⁻¹.", "The displacements are unsettled and may be far off, and the sums at 50 to 200 K are less sure than the rest, since they rest on the longest waves, which the interpolation makes too soft.", "The remaining notes are on the crystal's structure and ground state.", "In r²SCAN+rVV10, a gap as narrow as this crystal's is often half the real one, or less."]}, "run_times": {"this_property": ["r²SCAN+rVV10 single point, 2 runs (4 atoms): 15 s (640 k-points) and 17 s (960 k-points) on 4 vCPUs (AMD EPYC).", "r²SCAN+rVV10 single point, 36 runs: from 7 s (4 atoms, 640 k-points) to 55 s (24 atoms, 160 k-points) on 16 vCPUs, summing to 7.7 min.", "r²SCAN DFPT permittivity and Born charges with their ground state (4 atoms, 450 k-points, further k-points of its own for the field's response): 18 s on 16 vCPUs (AMD EPYC).", "phonopy, phonon spectrum and thermal properties from given force constants (4 atoms): 2 s on 4 vCPUs (AMD EPYC).", "phonopy, phonon density of states from given force constants (4 atoms): 2 s on 4 vCPUs (AMD EPYC).", "phonopy, phonon dispersion from given force constants (4 atoms): 2 s on 4 vCPUs (AMD EPYC).", "Together these used 2.2 vCPU-hours."]}}